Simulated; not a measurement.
{"formula": "Sr8Ca2La", "space_group": "C2/m", "property": "altermagnetism and spin splitting", "method": {"name": "r²SCAN", "program": "dft", "known_error": "Its classing of a given order agreed with a second analysis for all 137 antiferromagnets in our tests, so it is as sure as the calculated order and structure."}, "notes": ["The remaining notes are on the crystal's structure and ground state.", "r²SCAN can give a metal moments that are too large, or that the real one lacks, and can choose the wrong order."], "caution": "The crystal's structure or ground state is in some doubt; see the notes after the results.", "values": {"is_altermagnet": false, "largest_spin_moment_within_a_sphere_μB": 1.05}, "structure": {"cell": {"a": 21.525, "b": 5.885, "c": 9.449, "beta": 105.33}, "sites": [["Sr", "4i", 0.0932, 0, 0.4488], ["Sr", "4i", 0.1793, 0, 0.9095], ["Sr", "4i", 0.3642, 0, 0.8161], ["Sr", "4i", 0.4547, 0, 0.2639], ["Ca", "4i", 0.2719, 0, 0.3677], ["La", "2a", 0, 0, 0]], "relaxed_in": "r²SCAN", "starting_structure": "a calculated one from the Alexandria database"}, "ground_state": {"method": "r²SCAN", "program": "dft", "energy_above_hull_meV_per_atom": 55, "magnetic_order": "antiferromagnetic"}, "notes_on_the_results": {"notes": ["In the calculated order, spins are opposed in all of the La–La pairs at 5.89 Å. The real crystal's pattern can be another.", "It isn't an altermagnet, since a translation takes one spin's atoms to the other's, which makes the two spins' bands the same at every k-point. None of the orders that were searched is one.", "The remaining notes are on the crystal's structure and ground state.", "In its magnetic order, a distortion strains the crystal by up to 0.4% and shifts atoms by up to 0.01 Å, which is averaged out in the structure that is given."]}}